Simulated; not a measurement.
{"formula": "Sr2Au3Ge", "space_group": "Pmm2", "property": "relaxed structure and formation energy", "method": {"name": "r²SCAN", "program": "dft", "known_error": "On alloys and other crystals with few anions or none in our tests, it missed measured formation enthalpies by 0.05 eV per atom and volumes by 1.5% on average. Its competing phases and elements may have used any of our builds. Put on one zero, their energies agreed within 0.13 meV per atom in nine of ten, but about one magnetic run in fifty ended in another state."}, "notes": ["A learned potential took the relaxation's first steps, and DFT finished it. No distortion of lower symmetry was looked for, except any that an order of spins or orbitals brings, so the crystal may be unstable against one.", "The values with spin–orbit coupling rest on a further run, with no atom moved. All the others leave it out.", "The hull is built from a list of measured and predicted phases of these elements, in the same method. Most of those were relaxed by a learned potential and then loosely by DFT, which in a few left the potential's cell as it was.", "In our tests the cohesive energies of 22 transition metals missed by 0.4 eV per atom on average, and a compound carries its elements' errors in proportion.", "The states at the Fermi level are averaged over about 0.1 eV.", "A label such as Sr1 counts that element's sites, in the structure's order.", "The formation energy is relative to fcc Sr (ferromagnetic in r²SCAN, unlike the real metal; the moments lower that metal by about 8 meV per Sr atom), fcc Au and diamond Ge.", "Our list of phases has no other structure of this formula, so none was compared."], "structure": {"cell": {"a": 4.033, "b": 4.649, "c": 8.009}, "sites": [["Sr", "1a", 0, 0, 0], ["Sr", "1b", 0, 0.5, 0.4834], ["Au", "1c", 0.5, 0, 0.3307], ["Au", "1c", 0.5, 0, 0.6818], ["Au", "1d", 0.5, 0.5, 0.1375], ["Ge", "1d", 0.5, 0.5, 0.8127]], "relaxed_in": "r²SCAN", "before_relaxation": {"source": "a calculated one from the Alexandria database", "space_group": "Pmm2", "cell": {"a": 3.976, "b": 4.721, "c": 8.169}, "sites": [["Sr", "1a", 0, 0, 0], ["Sr", "1b", 0, 0.5, 0.4806], ["Au", "1c", 0.5, 0, 0.3299], ["Au", "1c", 0.5, 0, 0.679], ["Au", "1d", 0.5, 0.5, 0.1365], ["Ge", "1d", 0.5, 0.5, 0.8125]]}}, "values": {"formation_energy_eV_per_atom": -0.748, "energy_above_hull_meV_per_atom": 25, "cohesive_energy_eV_per_atom": 3.7, "band_gap_eV": 0.0, "states_at_fermi_level_per_eV_per_atom": 0.34, "unenhanced_sommerfeld_coefficient_mJ_per_K2_per_mol_of_atoms": 0.81, "density_g_per_cm3": 9.27, "volume_Å3_per_atom": 25.03, "magnetic_order": "none", "formation_energy_with_spin_orbit_eV_per_atom": -0.75, "band_gap_with_spin_orbit_eV": 0.0, "states_at_fermi_level_with_spin_orbit_per_eV_per_atom": 0.35, "dimensions_of_bonding": 3, "is_polar": true, "nearest_neighbours_Å": {"Au–Ge": 2.55, "Au–Au": 2.79, "Sr–Au": 3.25}, "neighbours": {"Sr1": "8 Au (2 at 3.25, 4 at 3.27 and 2 at 3.33 Å) and 4 Ge at 3.42 Å", "Sr2": "10 Au (4 at 3.31, 2 at 3.43 and 4 at 3.46 Å) and 2 Ge at 3.32 Å", "Au1": "3 Au (2 at 2.79 and 1 at 2.81 Å) and 6 Sr (4 at 3.31 and 2 at 3.33 Å)", "Au2": "2 Ge at 2.55 Å (131° apart), 1 Au at 2.81 Å and 6 Sr (2 at 3.25 and 4 at 3.46 Å)", "Au3": "1 Ge at 2.60 Å, 2 Au at 2.79 Å and 6 Sr (4 at 3.27 and 2 at 3.43 Å)", "Ge": "3 Au (2 at 2.55 and 1 at 2.60 Å) and 6 Sr (2 at 3.32 and 4 at 3.42 Å)"}, "lowest_mixture_of_other_formulas": [{"formula": "SrAu2", "space_group": "Imma", "share_of_atoms": 0.5, "formation_energy_eV_per_atom": -0.793, "structure_is_from": "the Materials Project"}, {"formula": "SrAuGe", "space_group": "Imm2", "share_of_atoms": 0.5, "formation_energy_eV_per_atom": -0.752, "structure_is_from": "our own calculations"}], "energy_above_that_mixture_meV_per_atom": 25}, "notes_on_the_results": {"notes": ["The relaxed crystal is itself among the listed phases, one from Alexandria.", "No lower state came from starting with parallel spins."]}, "run_times": {"relaxation_and_ground_state": ["The learned potential PET-MAD, first guess at the structure, which DFT may not use (6 atoms): 13 s on 4 vCPUs (Intel Xeon).", "r²SCAN single point, 5 runs (6 atoms): from 11 s (216 k-points, light settings) to 29 s (576 k-points) on 4 vCPUs (AMD EPYC), summing to 89 s.", "r²SCAN relaxation (6 atoms, 252 k-points, 6 steps): 31 s on 4 vCPUs (AMD EPYC).", "r²SCAN relaxation (6 atoms, 576 k-points, 4 steps): 16 s on 16 vCPUs (AMD EPYC).", "r²SCAN single point with band energies (6 atoms, 320 k-points, bands at 254 k-points): 11 s on 16 vCPUs (AMD EPYC).", "r²SCAN single point with density of states (6 atoms, 120 k-points, 960-point k-mesh for the density of states): 27 s on 4 vCPUs (AMD EPYC).", "r²SCAN+SOC single point with density of states (6 atoms, 120 k-points, 960-point k-mesh for the density of states): 25 s on 16 vCPUs (AMD EPYC).", "Together these used 25 vCPU-minutes."]}}